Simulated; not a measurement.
{"formula": "Cs2PdPu3O12", "space_group": "C2/m", "property": "band gap", "method": {"name": "HSE06, without phonons or spin–orbit coupling", "program": "dft", "known_error": "We have no test on such magnets, and in our tests on four magnetic dioxides of actinides HSE06 missed the measured gap by 0.3 eV on average."}, "notes": ["The least direct gap is taken within one spin.", "HSE06's band edges were sought on its k-mesh, at points where the ground state's bands lie at or near their edges, and where its own levels pointed to a narrower gap. So a place that symmetry doesn't fix is usually taken from those bands, and is only rough.", "Spin–orbit coupling, which is left out, splits a partly filled f shell, and may change this gap markedly.", "Coordinates of k are in the reciprocal axes of the conventional cell.", "The remaining notes are on the crystal's structure and ground state.", "A partly filled 5f shell has several states in r²SCAN, and a calculation can end in one that is up to 0.1 eV per atom above the lowest, with another gap and another ranking of the magnetic orders. An order of the 5f electrons can distort a crystal far more here than it really does: in our tests it strained a cubic one by 3.5%.", "r²SCAN puts the filled 5f levels of plutonium too high and the empty ones too low, so the real gap may be much wider than r²SCAN's, as it was by 1.5 to 2 eV in our tests of three dioxides.", "r²SCAN can choose the wrong magnetic order, or give one to a crystal that really has none."], "caution": "Some of these results are doubtful; see the notes after them.", "structure": {"cell": {"a": 12.61, "b": 7.823, "c": 7.49, "beta": 121.57}, "sites": [["Cs", "4i", 0.3679, 0, 0.616], ["Pd", "2a", 0, 0, 0], ["Pu", "2c", 0, 0, 0.5], ["Pu", "4e", 0.25, 0.25, 0], ["O", "4i", 0.0612, 0, 0.3017], ["O", "4i", 0.3201, 0, 0.0759], ["O", "8j", 0.1256, 0.1795, 0.6662], ["O", "8j", 0.1266, 0.1926, 0.0623]], "relaxed_in": "r²SCAN", "starting_structure": "a calculated one from the Alexandria database"}, "values": {"band_gap_eV": 0.92, "gap_type": "indirect", "valence_top_at": "Γ", "conduction_bottom_at": "zone-boundary point k = (1, 0, −0.5)", "least_direct_gap_eV": 1.37, "least_direct_gap_at": "near k = (0, 0, 0.33)", "band_gap_with_spin_orbit_eV": null}, "ground_state": {"method": "r²SCAN", "program": "dft", "energy_above_hull_meV_per_atom": 72, "band_gap_eV": 0.13, "band_gap_with_spin_orbit_eV": 0.09, "magnetic_order": "ferrimagnetic", "kind_of_order_is_decided_in_this_method": false}, "notes_on_the_results": {"notes": ["Both edges belong to the majority spin.", "HSE06 can hold up moments and open a false gap in a compound of a 4d or 5d metal that is really a metal, as many ruthenates and molybdates are.", "HSE06 with spin–orbit coupling isn't set up here for magnets. The change that the coupling makes in r²SCAN would leave a gap of 0.88 eV, but what it does to this partly filled shell there needn't hold in HSE06.", "The remaining notes are on the crystal's structure and ground state.", "The crystal's relaxation began in space group R-3m with 18 atoms in the primitive cell, and didn't keep that symmetry.", "The ground state's moments on plutonium are the spins alone, without the orbital moments that spin–orbit coupling brings. The real moments on plutonium, and their order, may be quite different, or they may vanish.", "Against the structure on which the magnetic orders were first compared, the lowest one's relaxation strains the crystal by up to 1.1% and shifts atoms by up to 0.13 Å.", "The magnetic order is in doubt, since the runs that ranked the orders may have filled the orbitals differently."]}, "run_times": {"this_property": ["HSE06 single point with band energies, 2 runs (18 atoms, 3×3×3 k-mesh, bands at 9 k-points, spin-polarised): 14 to 21 min each on 16 vCPUs (Intel Xeon).", "PBEsol+U single point, 10 runs (18 atoms, 2×2×2 k-mesh, spin-polarised): 35 s to 5.5 min each on 4 vCPUs (Intel Xeon), summing to 22 min.", "PBEsol+U search for the lowest filling of the orbitals (18 atoms, 2×2×2 k-mesh, spin-polarised, light settings): 3.3 min on 4 vCPUs (Intel Xeon).", "Together these used 11 vCPU-hours."]}}